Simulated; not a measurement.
{"formula": "C9H14EuN3O10S3", "space_group": "P-1", "property": "relaxed structure and formation energy", "method": {"name": "r²SCAN+rVV10", "program": "dft", "known_error": "On molecular and organic crystals with hydrogen in our tests, none with a Hubbard U, it put 14 formation energies 0.1 eV per atom below their measured enthalpies, and made volumes 5% too small, on average. Its competing phases and elements may have used any of our builds. Put on one zero, their energies agreed within 0.13 meV per atom in nine of ten, but about one magnetic run in fifty ended in another state."}, "notes": ["DFT took every step of the relaxation. No distortion of lower symmetry was looked for, except any that an order of spins or orbitals brings, so the crystal may be unstable against one.", "The hull is built from a list of measured and predicted phases of these elements, in the same method. Most of those were relaxed by a learned potential and then loosely by DFT, which in a few left the potential's cell as it was.", "The formation energy leaves out zero-point energy, which matters with so much hydrogen.", "An organic compound can lie far above the hull and still keep, since its bonds change only over high barriers.", "The groups are judged by their atoms' distances, and leave out bonds to metals.", "A label such as N1 counts that element's sites, in the structure's order.", "Our list of phases has no other structure of this formula, so none was compared.", "r²SCAN puts Eu's filled 4f levels too high, which narrows the gap of a compound of divalent Eu or closes it, and its volume can be 5% too small. It also binds trivalent Eu too weakly, by about 0.6 eV for each Eu atom beyond its usual error, in our test against measurement.", "Beside the open 4f shell of trivalent Ce, Eu or Yb, the gap in r²SCAN+rVV10 usually opens at the 4f levels, and was 4 to 8 times too narrow in our tests on five oxides.", "r²SCAN+rVV10 can choose the wrong magnetic order, or give one to a crystal that really has none."], "caution": "Some of these results are doubtful; see the notes after them.", "values": {"formation_energy_eV_per_atom": -0.76, "energy_above_hull_meV_per_atom": 143, "cohesive_energy_eV_per_atom": 4.67, "band_gap_eV": 0.24, "gap_is_direct": false, "least_direct_gap_eV": 0.25, "density_g_per_cm3": 2.33, "volume_Å3_per_atom": 10.18, "magnetic_order": "ferromagnetic", "kind_of_order_is_decided_in_this_method": false, "net_moment_μB_per_formula_unit": 6.0, "covalent_groups_of_non_metals_per_formula_unit": {"C9H6N3O6S3": 1, "H2O": 4}, "dimensions_of_bonding": 1, "is_polar": false, "nearest_neighbours_Å": {"H–O": 0.97, "H–C": 1.09, "C–O": 1.25, "N–C": 1.33, "C–S": 1.74, "Eu–O": 2.34}, "neighbours": {"N1, N2 and N3": "2 C at 1.33 to 1.34 Å (114 to 115° apart)", "H1, H4, H8, H10, H13 and H14": "1 C at 1.09 to 1.10 Å", "H2": "1 O at 0.97 Å, facing 1 O at 2.38 Å (O–H···O 127°)", "H3, H6, H7, H9, H11 and H12": "1 O at 0.97 to 0.98 Å, facing 1 O at 1.77 to 1.94 Å (O–H···O 152 to 176°)", "H5": "1 O at 0.98 Å, facing 1 N at 1.89 Å (O–H···N 161°)", "Eu": "9 O at 2.34 to 2.59 Å", "C1, C6 and C8": "2 H at 1.09 to 1.10 Å (106 to 108° apart), 1 C at 1.51 to 1.52 Å and 1 S at 1.79 Å (C–C–S 115 to 118°)", "C2, C3 and C5": "2 N at 1.33 to 1.34 Å (125 to 127° apart) and 1 S at 1.74 to 1.75 Å", "C4, C7 and C9": "2 O at 1.25 to 1.27 Å (120 to 126° apart) and 1 C at 1.51 to 1.52 Å", "O1 and O5": "2 H at 0.97 to 0.98 Å (101 to 104° apart)", "O2, O3, O4, O9 and O10": "1 C at 1.25 to 1.27 Å and 1 Eu at 2.34 to 2.59 Å", "O6 and O7": "2 H at 0.97 to 0.98 Å (107 to 109° apart) and 1 Eu at 2.44 to 2.45 Å", "O8": "1 C at 1.27 Å and 2 Eu at 2.41 and 2.56 Å", "S1, S2 and S3": "2 C at 1.74 to 1.79 Å (101 to 103° apart)"}, "shortest_distances_of_other_pairs_Å": {"Eu–C": 2.85}, "lowest_mixture_of_other_formulas": [{"formula": "(NH4)2SO4", "space_group": "Pna2_1", "share_of_atoms": 0.562, "formation_energy_eV_per_atom": -0.92, "structure_is_from": "the Materials Project"}, {"formula": "C", "share_of_atoms": 0.2}, {"formula": "EuCO3", "space_group": "Pnma", "share_of_atoms": 0.125, "formation_energy_eV_per_atom": -2.442, "structure_is_from": "the Materials Project"}, {"formula": "H2O", "space_group": "R-3", "share_of_atoms": 0.075, "formation_energy_eV_per_atom": -1.067, "structure_is_from": "the Materials Project"}, {"formula": "S", "share_of_atoms": 0.037}], "energy_above_that_mixture_meV_per_atom": 143}, "structure": {"cell": {"a": 8.22, "b": 8.927, "c": 11.537, "alpha": 99.3, "beta": 101.22, "gamma": 94.54}, "sites": [["N", "2i", 0.1099, 0.0525, 0.3215], ["N", "2i", 0.1163, 0.8862, 0.5865], ["N", "2i", 0.1277, 0.131, 0.7061], ["H", "2i", -0.0062, 0.41, 0.7205], ["H", "2i", 0.0003, 0.8101, 0.9849], ["H", "2i", 0.0735, 0.2425, 0.1502], ["H", "2i", 0.0884, 0.5232, 0.155], ["H", "2i", 0.2164, 0.7418, 0.4923], ["H", "2i", 0.2114, 0.0775, 0.0973], ["H", "2i", 0.2033, 0.8447, 0.8775], ["H", "2i", 0.3611, 0.2136, 0.4334], ["H", "2i", 0.373, -0.0103, 0.1058], ["H", "2i", 0.3519, 0.3206, 0.6755], ["H", "2i", 0.3441, 0.6484, 0.5493], ["H", "2i", 0.3511, 0.963, 0.8694], ["H", "2i", 0.4057, 0.4072, 0.5014], ["H", "2i", 0.439, 0.7053, 0.3316], ["Eu", "2i", 0.4861, 0.3286, 0.0912], ["C", "2i", -0.0106, 0.393, 0.8114], ["C", "2i", 0.0243, 0.9146, 0.2799], ["C", "2i", 0.0322, 0.1482, 0.3871], ["C", "2i", 0.1642, 0.4272, 0.8902], ["C", "2i", 0.1929, 0.0245, 0.6398], ["C", "2i", 0.3281, 0.3283, 0.4254], ["C", "2i", 0.3704, 0.3625, 0.3104], ["C", "2i", 0.4522, 0.2508, 0.6997], ["C", "2i", 0.4925, 0.2671, 0.8344], ["O", "2i", 0.0003, 0.8397, 0.9074], ["O", "2i", 0.2152, 0.344, 0.9641], ["O", "2i", 0.2435, 0.5463, 0.874], ["O", "2i", 0.2622, 0.3642, 0.2179], ["O", "2i", 0.287, 0.6635, 0.4702], ["O", "2i", 0.329, 0.0852, 0.0934], ["O", "2i", 0.316, 0.8544, 0.8602], ["O", "2i", 0.466, 0.5983, 0.106], ["O", "2i", 0.4842, 0.1558, 0.8881], ["O", "2i", 0.4747, 0.6184, 0.6902], ["S", "2i", 0.1171, 0.3369, 0.4431], ["S", "2i", 0.1266, 0.7881, 0.1951], ["S", "2i", 0.3953, 0.059, 0.6187]], "relaxed_in": "r²SCAN+rVV10", "before_relaxation": {"source": "a measured one from the Crystallography Open Database", "space_group": "P-1", "cell": {"a": 8.403, "b": 9.008, "c": 11.651, "alpha": 99.14, "beta": 99.53, "gamma": 96.16}, "sites": [["N", "2i", 0.1063, 0.0436, 0.3181], ["N", "2i", 0.1188, 0.892, 0.5959], ["N", "2i", 0.1305, 0.1389, 0.7077], ["H", "2i", 0.0147, 0.4117, 0.7337], ["H", "2i", 0.0292, 0.8066, 0.9734], ["H", "2i", 0.0381, 0.2498, 0.1445], ["H", "2i", 0.0578, 0.52, 0.1578], ["H", "2i", 0.2028, 0.657, 0.5048], ["H", "2i", 0.224, 0.0763, 0.0618], ["H", "2i", 0.2337, 0.8525, 0.8625], ["H", "2i", 0.3518, 0.2218, 0.4285], ["H", "2i", 0.3714, 0.0178, 0.0627], ["H", "2i", 0.3713, 0.3153, 0.6822], ["H", "2i", 0.3713, 0.6812, 0.5354], ["H", "2i", 0.3727, 0.8791, 0.8155], ["H", "2i", 0.3937, 0.3938, 0.4851], ["H", "2i", 0.4463, 0.7031, 0.3209], ["Eu", "2i", 0.4731, 0.3308, 0.0876], ["C", "2i", 0.0027, 0.4006, 0.8134], ["C", "2i", 0.02, 0.9057, 0.2782], ["C", "2i", 0.0297, 0.1396, 0.3802], ["C", "2i", 0.1715, 0.4296, 0.8899], ["C", "2i", 0.1935, 0.0323, 0.6462], ["C", "2i", 0.3249, 0.3221, 0.4203], ["C", "2i", 0.3686, 0.3573, 0.3059], ["C", "2i", 0.4565, 0.2548, 0.7039], ["C", "2i", 0.4913, 0.2699, 0.8381], ["O", "2i", 0.0163, 0.8263, 0.9039], ["O", "2i", 0.2143, 0.3473, 0.9633], ["O", "2i", 0.2581, 0.544, 0.8712], ["O", "2i", 0.2635, 0.3609, 0.2162], ["O", "2i", 0.2908, 0.6648, 0.4782], ["O", "2i", 0.3223, 0.0844, 0.097], ["O", "2i", 0.3356, 0.8494, 0.8726], ["O", "2i", 0.4627, 0.5969, 0.1037], ["O", "2i", 0.4737, 0.1586, 0.8893], ["O", "2i", 0.4822, 0.6249, 0.6968], ["S", "2i", 0.1159, 0.3273, 0.4372], ["S", "2i", 0.1191, 0.7787, 0.1955], ["S", "2i", 0.3951, 0.0637, 0.6241]]}}, "measured": ["The calculation began from the structure of COD 7203004 (Wang et al., CrystEngComm, 2007, doi:10.1039/b708104a)."], "notes_on_the_results": {"notes": ["The lowest orders that were compared lie within 1 meV per magnetic atom of each other, so in this method the crystal would order only below about 10 K, if at all, unless other pairs of spins couple more strongly.", "Through its 9 O, Eu shares an edge with 1 Eu. That count leaves out N, C and S.", "The strongest bonds, judged by their lengths, form chains and separate H₂O groups, and the shortest contact between those is H–O at 1.77 Å. Between atoms other than H it is O–O at 2.72 Å.", "Started from a learned potential's guess instead, DFT ends with 12 of the 80 atoms over 0.15 Å from the places that are given, by up to 0.78 Å for H, in a cell that is strained by up to 3%. That is 69 meV higher for all 80 atoms together.", "The formation energy is relative to N₂ molecules, H₂ molecules, distorted bcc Eu (antiferromagnetic in r²SCAN+rVV10), graphite, O₂ molecules and orthorhombic S₈.", "Its Eu has a moment of about 6 μB, which marks it as trivalent, or nearly so. The real trivalent ion has no moment in its ground state, since its orbital moment, which is left out here, cancels its spin. r²SCAN+rVV10 also puts its one empty majority-spin 4f level at or just above the Fermi level, which closes any real gap or makes it far too narrow.", "The magnetic order is undecided, since the lowest states are too close to rank with confidence.", "The band gap is indirect, from the zone-boundary point k = (0.5, 0.5, −0.5) to the zone-boundary point k = (0.5, 0, −0.5). Both edges of the gap belong to the majority spin. The least direct gap within one spin lies at the zone-boundary point k = (0.5, 0.5, −0.5). Here k is in the reciprocal axes of the conventional cell."]}, "run_times": {"relaxation_and_ground_state": ["The learned potential PET-OMat, first guess at the structure, which DFT may not use (80 atoms): 50 s on 4 vCPUs (AMD EPYC).", "r²SCAN+rVV10 single point, 48 runs (spin-polarised): from 18 s (80 atoms, 18 k-points, light settings) to 92 s (80 atoms, 64 k-points) on 16 vCPUs, summing to 31 min.", "r²SCAN+rVV10 relaxation, 10 runs (spin-polarised): from 42 s (80 atoms, 30 k-points, 2 steps) to 4.1 min (80 atoms, 30 k-points, 11 steps) on 16 vCPUs, summing to 19 min.", "r²SCAN+rVV10 single point with band energies, 2 runs (80 atoms, 60 k-points, spin-polarised): 2.0 min (bands at 45 k-points) and 2.4 min (bands at 106 k-points) on 16 vCPUs.", "Together these used 15 vCPU-hours."]}}